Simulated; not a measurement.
{"formula": "Zr3Cu4Si4", "space_group": "Immm", "property": "optical response and colour of a metal", "method": {"name": "r²SCAN", "program": "dft", "known_error": "In our tests on 21 metals, its reflectance near 633 nm missed the measured one by 4 percentage points in the median, but by 19 to 28 in copper, TiN and AuAl₂, and in an earlier test by 38 in VN."}, "notes": ["The spectrum is that of independent particles, without local fields or spin–orbit coupling. The free electrons' damping isn't calculated, but taken as 0.1 eV. The transitions between bands are smeared by 0.1 eV, and their lifetimes, which would smooth peaks and dips, are left out.", "A reflectance is a flat surface's at normal incidence, and the colour is that of its mirror reflection in daylight. They and ε are means over polarisations. The film is free-standing and has that mean ε, and the sunlight is AM1.5G. The sphere is far smaller than the wavelength, and a value for a range is a mean over photon energy.", "r²SCAN puts the filled d bands of Cu too high, so any transitions from them begin too low, in a true metal by some tenths of an eV.", "The lowest plasmon is taken as the first energy at which ε₁ rises through zero with an ε₂ under 2, or under 5 if that zero is sharp. The strongest peak of energy loss can lie far higher. Over 8 eV ε₁ often grazes zero, so the plasmon can be many eV wide, and another zero could have counted. Its energy hasn't been tested against measurement."], "structure": {"cell": {"a": 3.926, "b": 6.375, "c": 13.059}, "sites": [["Zr", "2a", 0, 0, 0], ["Zr", "4j", 0.5, 0, 0.3749], ["Cu", "8l", 0, 0.3083, 0.3304], ["Si", "4h", 0, 0.1906, 0.5], ["Si", "4i", 0, 0, 0.2156]], "relaxed_in": "r²SCAN", "starting_structure": "a calculated one from the Materials Project"}, "values": {"unscreened_plasma_energy_of_free_electrons_eV": 3.44, "least_unscreened_plasma_energy_over_polarisations_eV": 3.15, "polarisation_of_plasmon_and_onset": "along b", "lowest_plasmon_eV": 17.78, "interband_onset_eV": null, "reflectance_percent": {"450 nm": 53, "550 nm": 52, "633 nm": 49, "650 nm": 48}, "permittivity_at_633_nm": {"ε1": 12, "ε2": 20}, "interband_ε2": {"0.5 eV": 41, "0.75 eV": 22, "1 eV": 21, "1.25 eV": 19, "1.5 eV": 17, "2 eV": 20, "3 eV": 17, "5 eV": 11}, "colour_CIELAB": {"L*": 77, "a*": -1, "b*": -2, "C*": 2}, "sunlight_absorbed_by_an_opaque_piece_percent": 49, "daylight_through_a_10_nm_film_percent": 19, "width_of_hyperbolic_range_eV": 0.0, "absorption_of_a_small_sphere_in_water_um2_per_um3": {"400 to 700 nm": 11, "700 to 1350 nm": 5.2}, "mean_interband_ε2_from_800_to_2500_nm": 22}, "ground_state": {"method": "r²SCAN", "program": "dft", "energy_above_hull_meV_per_atom": 0, "magnetic_order": "none"}, "notes_on_the_results": {"notes": ["The free electrons' plasma energy is 3.44 eV (3.3 along a, 3.9 along b and 3.1 along c). The plasmon is given for light polarised along b, where the crystal conducts best. That polarisation's ε₁ first rises through zero at 0.92 eV, but with an ε₂ of 24 that is too damped to count as a plasmon. The lowest zero that is sharp, or has little loss, is the plasmon at 17.78 eV.", "Up to 8 eV, the mean ε₂ of the transitions between bands has a local peak of 23 at 2.3 eV. For light polarised along b, the ε₂ of the transitions between bands is already over 1 at 0.3 eV, the lowest energy that is looked at, so no onset is given. A clear window, in which it stays under 1 just above the plasmon, is looked for only where the plasmon lies under 5 eV.", "At 633 nm, depending on the polarisation, it reflects 50% along a, 45% along b and 51% along c, a contrast of 5 points by the unrounded values.", "The absorption of a small sphere of it in water has no strong, clear peak between 0.5 and 5 eV, but rises to 42 μm² per μm³ by 5 eV. The sphere's plasmon needs ε₁ near −3.5 and a small ε₂.", "From 3.91 eV to 5.53 eV, ε₁ is negative for one polarisation and positive for another, and that is the widest of several such stretches. But to count as hyperbolic it has to be larger in size than ε₂ in both, and no such range is 0.05 eV wide. Within that stretch it comes nearest at 5.12 eV, where ε is −2.0 + 12i along a, 2.4 + 11i along b and −2.7 + 12i along c."]}, "run_times": {"this_property": ["r²SCAN single point with independent-particle optics (11 atoms, 432 k-points, 66 empty bands): 11 min on 4 vCPUs (AMD EPYC)."]}}